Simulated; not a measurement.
{"formula": "Zn2PN3", "space_group": "Cmc2_1", "property": "the gap in a hybrid whose exact exchange follows the crystal's screening at every distance", "method": {"name": "a range-separated dielectric-dependent hybrid, starting from the crystal as relaxed in r²SCAN", "program": "dft", "run_in": "DD-RSH-CAM with spin–orbit coupling", "in_general": "DD-RSH-CAM (Chen et al., 2018, Phys. Rev. Materials 2, 073803) has full exact exchange at short range, and at long range a share 1/ε∞, by r²SCAN. Elements beyond Ni bring spin–orbit coupling, except beside some lanthanides. Zero-point motion is omitted. On 37 semiconductors without O or Cu, at measured cells, its mean error was 0.16 eV, and plain HSE06's 0.22. Many oxides' gaps are 0.5 to 1 eV too wide. The DFT code gives the permittivity, the screening and the levels. Our own scripts fit the range, and find the band edges, taking levels between the k-mesh's points from a like hybrid of shorter range."}, "notes": ["The DFT code calculated the crystal as relaxed in r²SCAN, with no atom moved, and made its orbitals self-consistent in the dielectric-dependent hybrid DD-RSH-CAM. Here its share of exact exchange falls from 100% at short range to 19.9% at long range, and the rest is PBE's. The share is half way down when two electrons are 0.32 Å apart."], "values": {"band_gap_by_DD-RSH-CAM_in_eV": 4.8, "excess_of_the_least_direct_gap_over_the_band_gap_by_DD-RSH-CAM_in_eV": 0.87, "electronic_permittivity_by_r²SCAN": 5.02, "inverse_range_of_the_screening_in_Å⁻¹": 1.47}, "structure": {"cell": {"a": 9.329, "b": 5.448, "c": 4.931}, "sites": [["Zn", "8b", 0.165, 0.1593, 0], ["P", "4a", 0, 0.3401, 0.4871], ["N", "4a", 0, 0.3811, 0.8335], ["N", "8b", 0.1445, 0.1958, 0.4043]], "relaxed_in": "r²SCAN", "starting_structure": "a calculated one from the Materials Project"}, "notes_on_the_results": {"notes": ["The share at long range is the inverse of the electronic permittivity, which by perturbation theory in r²SCAN is 5.02, the mean of the principal values 5.00, 5.00 and 5.06.", "The inverse range, μ = 1.47 Å⁻¹, is fitted to the screening, as calculated at 540 wavevectors in the random-phase approximation on r²SCAN's bands.", "Band gap in DD-RSH-CAM, with spin–orbit coupling: 4.80 eV, indirect, from a point near k = (0, 0.67, 0) to Γ. The least direct gap is 5.66 eV, at Γ. Without the coupling the band gap is the same. Here k is in the reciprocal axes of the conventional cell."]}, "run_times": {"this_calculation": ["r²SCAN DFPT permittivity and Born charges with their ground state (12 atoms, 72 k-points, further k-points of its own for the field's response): 8 s on 16 vCPUs (AMD EPYC).", "RPA@r²SCAN dielectric matrix at one q-point with its ground state (12 atoms, 6 k-points, 1,125 empty bands, 150 eV screening cutoff): 20 s on 16 vCPUs (AMD EPYC).", "DD-RSH-CAM single point (12 atoms, 48 k-points): 31 s on 16 vCPUs (AMD EPYC).", "r²SCAN+SOC single point with band energies (12 atoms, 48 k-points, with a search for the band edges over many further k-points): 11 s on 16 vCPUs (AMD EPYC).", "DD-RSH-CAM+SOC single point (12 atoms, 48 k-points): 2.4 min on 16 vCPUs (AMD EPYC).", "Together these used 57 vCPU-minutes."]}}